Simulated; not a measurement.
{"layers_of": "BH", "formula": "BH", "series": "Only the coverage changes.", "face": "W(110)", "about": "Part of a network of reactions for the thermal atomic layer deposition of W on itself. The slab was cut from the crystal at rev-vdW-DF2's lattice (a = 3.172 Å), and is 6.7 Å thick, with its lowest 50% of atoms held. In rev-vdW-DF2's tests of this slab with Cl, CO and an adatom, a finer k-mesh than the energies' moved an energy of adsorption by up to 0.04 eV (2.1%), a wider cell (where the site was the same) by 0.010 eV (0.5%), and more held layers by 0.02 eV (0.8%), where the percentages are of those energies' mean size.", "method": "Plane-wave PAW DFT in our DFT code. rev-vdW-DF2 made the structures and vibrations, from starts that learned potentials proposed, and r²SCAN+rVV10, optB88-vdW and RPBE are single points on those structures. optB88-vdW is close kin to rev-vdW-DF2, so their agreement shows little. RPBE has no dispersion, so it binds large fragments too weakly, to the slab and to each other. A star marks what is adsorbed. Energies are electronic, with no zero-point energy unless they say so. PET-MAD ran with D3 dispersion. The slab is W64, with its lowest 32 atoms held, in a cell of 1.14 nm² by 22.5 Å, with a dipole correction. Its k-mesh is 3×3 for structures and 3×3 for energies, which are extrapolated from a Gaussian smearing of 0.2 eV. Each energy had a search for lower electronic states. rev-vdW-DF2's also tested for a magnet, and the other methods have spin only where it found one. Each layer is the lowest that was found with every copy whole and touching the slab, and with no atom of the slab over about 1.8 Å from its site. It has to repeat with the cell, so an order that doesn't fit is missed. Copies may not come within bonding distance, of about 1.25 single bonds, except by metal, Si or B atoms, or as bare P. Nothing here tests a layer against breaking up, or against a compound of the film.", "known_errors": ["Against 9 binding energies of H, O and small molecules on Ru, Rh and Ir, derived from measurements, the mean absolute error was 0.33 eV (29% of the mean size) in rev-vdW-DF2, 0.49 (43%) in r²SCAN+rVV10, 0.33 (29%) in optB88-vdW and 0.29 (25%) in RPBE. In rev-vdW-DF2, all of them were too strong. RPBE's error is mostly that of NH₃ and two alkanes, which it binds too weakly or not at all. In rev-vdW-DF2, 7 differences between them of over 0.2 eV (0.61 on average) were 25% off, and 100% had the right sign. So rev-vdW-DF2 missed our pass mark (0.2 eV and 25%, with differences under 50% off and 85% right in sign). Trends between faces are barely tested. No measured case had a halogen, a precursor or a large ligand, or was on Mo or a compound.", "Against the 7 densest layers seen in vacuum on Ru and Rh, the mean absolute error was 0.10 of a layer (17% of the mean size) in rev-vdW-DF2, 0.14 (23%) in r²SCAN+rVV10, 0.10 (17%) in optB88-vdW and 0.08 (14%) in RPBE. Ours end where one more molecule binds by under 30 kT, partly at assumed temperatures, and Cl's and Br's were 56% and 31% too dense in rev-vdW-DF2, though slow sticking may limit the measured ones. Against 2 measured falls of binding with coverage on Ru, the mean absolute error was 0.18 eV (41% of the mean size) in rev-vdW-DF2, 0.15 (34%) in r²SCAN+rVV10, 0.18 (40%) in optB88-vdW and 0.07 (16%) in RPBE. So rev-vdW-DF2 met our pass mark (20% in the layers, and 0.2 eV and 50% in the falls). No measured case was of a large ligand, or on Mo or a compound.", "For 42 random fragments and faces, a search twice as long from another seed differed by 0.010 eV a copy on average over 216 counts (4% of their mean change with coverage), and 0.24 at worst, where no atom of the slab had moved by over 0.8 Å. Where one had, it was 0.037 eV a copy on average over 69 counts (11% of their mean change with coverage), and 0.23 at worst.", "In 54 random cases with no spin in the narrower cells, VASP's r²SCAN+rVV10 gave the changes in a copy's mean energy with coverage within 0.011 eV of this program's on average (2.4% of their mean size), and 0.05 eV at worst."], "search": "At each count the learned potential PET-MAD began 80 to 112 relaxations, of ordered and random arrangements and of changes to the lowest. Another learned potential also ranked the lowest, with short anneals. DFT relaxed up to 4 of each count, and a lower one may exist.", "reaction": "BH3(g) → BH* + H2(g)", "how_to_read": "A further copy's energy is the mean for those added since the row before. Structures have z from the clean slab's highest atom. Distances between copies leave out H. Only the last listed copy vibrates, with everything else still, and it needn't be a typical one.", "clean_face_in_rev-vdW-DF2": {"sides_Å": [[10.99, 0.0], [-3.66, 10.36]], "repeats_of_its_smallest_cell": 16, "work_function_eV": 5.02, "highest_atoms_Å": "W 0.00 0.00 -2.17; W -0.92 2.59 -2.17; W -1.83 5.18 -2.17; W -2.75 7.77 -2.17; W 2.75 0.00 -2.17; W 1.83 2.59 -2.17; W 0.92 5.18 -2.17; W 0.00 7.77 -2.17; W 5.49 0.00 -2.17; W 4.58 2.59 -2.17; W 3.66 5.18 -2.17; W 2.75 7.77 -2.17; W 8.24 0.00 -2.17; W 7.32 2.59 -2.17; W 6.41 5.18 -2.17; W 5.49 7.77 -2.17; W 0.92 1.30 0.00; W 0.00 3.88 0.00; W -0.92 6.47 0.00; W -1.83 9.06 0.00; W 3.66 1.30 0.00; W 2.75 3.88 0.00; W 1.83 6.47 0.00; W 0.92 9.06 0.00; W 6.41 1.29 0.00; W 5.49 3.89 0.00; W 4.58 6.47 0.00; W 3.66 9.06 0.00; W 9.16 1.29 0.00; W 8.24 3.88 0.00; W 7.32 6.47 0.00; W 6.41 9.06 0.00"}, "layers": [{"copies": 1, "per_nm²": 0.9, "each_further_copy_eV": {"rev-vdW-DF2": -1.94, "r²SCAN+rVV10": -2.13, "optB88-vdW": -1.8, "RPBE": -1.7, "range": "0.43 eV, 23% of their mean size (0.33 eV without RPBE)", "signs": "agree"}, "in_rev-vdW-DF2": {"copies_by_their_bonds": {"B to 4 W": 1}, "bonds_to_the_slab_Å": {"B–W": "2.18 to 2.58"}, "mean_bader_charge_e": -0.62, "work_function_eV": 5.13, "largest_move_of_a_slab_atom_Å": 0.08, "the_last_copy's_wavenumbers_cm-1": "208 356 447 509 525 2486", "structure_Å": "B 7.33 10.36 1.43; H 7.33 10.36 2.64"}}, {"copies": 3, "per_nm²": 2.6, "each_further_copy_eV": {"rev-vdW-DF2": -2.14, "r²SCAN+rVV10": -2.35, "optB88-vdW": -1.95, "RPBE": -1.8, "range": "0.55 eV, 27% of their mean size (0.40 eV without RPBE)", "signs": "agree"}, "mean_of_all_copies_eV": {"rev-vdW-DF2": -2.07, "r²SCAN+rVV10": -2.28, "optB88-vdW": -1.9, "RPBE": -1.77}, "in_rev-vdW-DF2": {"copies_by_their_bonds": {"B to 3 W; H to 1 W": 2, "B to 4 W; H to 1 W": 1}, "bonds_to_the_slab_Å": {"B–W": "2.11 to 2.58", "H–W": "2.09 to 2.12"}, "to_the_nearest_other_copy_Å": "1.67 to 5.08", "contacts_of_bonding_length_between_copies": {"B–B": 1}, "mean_bader_charge_e": -0.63, "work_function_eV": 5.04, "largest_move_of_a_slab_atom_Å": 0.13, "the_last_copy_is_bonded": "B to 3 W; H to 1 W", "the_last_copy's_wavenumbers_cm-1": "363 502 551 654 811 2088", "structure_Å": "B 5.01 9.91 1.51; H 5.22 11.00 2.10; B -0.92 10.37 1.37; H -0.32 11.24 2.05; B 5.02 8.24 1.50; H 4.84 7.13 2.09"}}, {"copies": 6, "per_nm²": 5.3, "each_further_copy_eV": {"rev-vdW-DF2": -2.22, "r²SCAN+rVV10": -2.38, "optB88-vdW": -2.05, "RPBE": -1.89, "range": "0.49 eV, 23% of their mean size (0.33 eV without RPBE)", "signs": "agree"}, "mean_of_all_copies_eV": {"rev-vdW-DF2": -2.15, "r²SCAN+rVV10": -2.33, "optB88-vdW": -1.97, "RPBE": -1.83}, "in_rev-vdW-DF2": {"copies_by_their_bonds": {"B to 3 W; H to 1 W": 6}, "bonds_to_the_slab_Å": {"B–W": "2.16 to 2.36", "H–W": "2.02 to 2.15"}, "to_the_nearest_other_copy_Å": "1.58 to 1.68", "contacts_of_bonding_length_between_copies": {"B–B": 3}, "mean_bader_charge_e": -0.55, "work_function_eV": 5.08, "largest_move_of_a_slab_atom_Å": 0.15, "the_last_copy's_wavenumbers_cm-1": "334 463 569 647 734 2166", "structure_Å": "B -3.01 9.90 1.55; H -2.05 9.23 2.02; B 10.34 0.43 1.56; H 9.40 1.13 2.03; B 3.05 5.48 1.51; H 4.03 5.97 2.14; B 1.46 4.94 1.51; H 0.49 4.38 2.10; B 1.44 10.79 1.53; H 1.21 9.69 2.10; B 5.05 2.10 1.55; H 5.24 3.19 2.16"}}, {"copies": 9, "per_nm²": 7.9, "each_further_copy_eV": {"rev-vdW-DF2": -1.95, "r²SCAN+rVV10": -2.08, "optB88-vdW": -1.79, "RPBE": -1.65, "range": "0.43 eV, 23% of their mean size (0.29 eV without RPBE)", "signs": "agree"}, "mean_of_all_copies_eV": {"rev-vdW-DF2": -2.08, "r²SCAN+rVV10": -2.25, "optB88-vdW": -1.91, "RPBE": -1.77}, "in_rev-vdW-DF2": {"copies_by_their_bonds": {"B to 3 W; H to 1 W": 5, "B to 3 W": 4}, "bonds_to_the_slab_Å": {"B–W": "2.15 to 2.51", "H–W": "2.00 to 2.16"}, "to_the_nearest_other_copy_Å": "1.57 to 1.93", "contacts_of_bonding_length_between_copies": {"B–B": 6}, "mean_bader_charge_e": -0.49, "work_function_eV": 5.12, "largest_move_of_a_slab_atom_Å": 0.17, "the_last_copy_is_bonded": "B to 3 W", "the_last_copy's_wavenumbers_cm-1": "275 471 490 687 716 2521", "structure_Å": "B 3.25 5.60 1.53; H 3.03 4.54 2.16; B -2.16 5.35 1.47; H -1.28 5.99 2.09; B 3.24 7.28 1.54; H 3.44 8.35 2.16; B 10.38 0.44 1.57; H 9.41 1.08 2.06; B 5.24 2.03 1.76; H 4.86 2.43 2.83; B 7.23 4.69 1.77; H 6.72 4.99 2.82; B -2.99 9.89 1.55; H -2.01 9.22 1.99; B 1.45 10.67 1.49; H 1.15 9.64 2.13; B 7.05 2.77 1.66; H 7.38 2.54 2.80"}}, {"copies": 12, "per_nm²": 10.5, "each_further_copy_eV": {"rev-vdW-DF2": -1.84, "r²SCAN+rVV10": -1.9, "optB88-vdW": -1.68, "RPBE": -1.51, "range": "0.39 eV, 23% of their mean size (0.22 eV without RPBE)", "signs": "agree"}, "mean_of_all_copies_eV": {"rev-vdW-DF2": -2.02, "r²SCAN+rVV10": -2.16, "optB88-vdW": -1.85, "RPBE": -1.7}, "in_rev-vdW-DF2": {"copies_by_their_bonds": {"B to 3 W": 8, "B to 3 W; H to 1 W": 4}, "bonds_to_the_slab_Å": {"B–W": "2.14 to 2.49", "H–W": "2.02 to 2.15"}, "to_the_nearest_other_copy_Å": "1.58 to 1.90", "contacts_of_bonding_length_between_copies": {"B–B": 9}, "mean_bader_charge_e": -0.43, "work_function_eV": 5.24, "largest_move_of_a_slab_atom_Å": 0.16, "the_last_copy_is_bonded": "B to 3 W", "the_last_copy's_wavenumbers_cm-1": "269 484 511 603 645 2530", "structure_Å": "B 3.34 5.41 1.66; H 3.66 5.18 2.80; B -2.20 5.39 1.49; H -1.33 6.02 2.13; B 3.42 7.31 1.69; H 2.97 7.65 2.74; B 10.36 0.44 1.59; H 9.45 1.09 2.13; B 5.28 2.01 1.78; H 4.82 2.37 2.83; B 7.19 4.71 1.78; H 6.70 5.02 2.83; B -3.00 9.89 1.55; H -2.03 9.21 2.01; B 1.51 10.64 1.49; H 1.21 9.61 2.13; B 7.00 2.82 1.67; H 7.36 2.57 2.80; B 1.61 2.87 1.58; H 1.65 2.42 2.70; B 1.58 4.70 1.69; H 1.10 5.01 2.74; B 5.16 7.89 1.58; H 5.60 7.99 2.70"}}, {"copies": 16, "per_nm²": 14.1, "each_further_copy_eV": {"rev-vdW-DF2": -1.99, "r²SCAN+rVV10": -2.06, "optB88-vdW": -1.82, "RPBE": -1.67, "range": "0.39 eV, 21% of their mean size (0.24 eV without RPBE)", "signs": "agree"}, "mean_of_all_copies_eV": {"rev-vdW-DF2": -2.01, "r²SCAN+rVV10": -2.14, "optB88-vdW": -1.84, "RPBE": -1.7}, "in_rev-vdW-DF2": {"copies_by_their_bonds": {"B to 3 W": 16}, "bonds_to_the_slab_Å": {"B–W": "2.28 to 2.38"}, "to_the_nearest_other_copy_Å": "1.89", "contacts_of_bonding_length_between_copies": {"B–B": 16}, "mean_bader_charge_e": -0.36, "work_function_eV": 5.25, "largest_move_of_a_slab_atom_Å": 0.09, "the_last_copy's_wavenumbers_cm-1": "328 486 503 640 678 2531", "structure_Å": "B 7.90 2.18 1.71; H 7.46 2.50 2.78; B 0.58 7.36 1.71; H 0.13 7.68 2.78; B 7.82 8.07 1.68; H 8.18 7.81 2.80; B 5.99 5.48 1.68; H 6.35 5.22 2.80; B 6.07 7.36 1.71; H 5.62 7.68 2.78; B 2.41 2.18 1.71; H 1.96 2.50 2.78; B 7.82 0.30 1.68; H 8.18 0.04 2.80; B 2.33 8.07 1.68; H 2.69 7.81 2.80; B -3.09 9.95 1.71; H -3.53 10.27 2.78; B 4.24 4.77 1.71; H 3.79 5.09 2.78; B 4.16 2.89 1.68; H 4.52 2.63 2.80; B 2.33 0.30 1.68; H 2.69 0.04 2.80; B 2.41 9.95 1.71; H 1.96 10.27 2.78; B 0.50 5.48 1.68; H 0.86 5.22 2.80; B -1.33 2.89 1.68; H -0.97 2.63 2.80; B -1.25 4.77 1.71; H -1.70 5.09 2.78"}}, {"copies": 19, "per_nm²": 16.7, "each_further_copy_eV": {"rev-vdW-DF2": -1.13, "r²SCAN+rVV10": -1.12, "optB88-vdW": -0.97, "RPBE": -0.69, "range": "0.44 eV, 45% of their mean size (0.16 eV without RPBE)", "signs": "agree"}, "mean_of_all_copies_eV": {"rev-vdW-DF2": -1.87, "r²SCAN+rVV10": -1.97, "optB88-vdW": -1.71, "RPBE": -1.54}, "in_rev-vdW-DF2": {"copies_by_their_bonds": {"B to 3 W": 10, "B to 4 W": 3, "B to 3 W; H to 1 W": 3, "B to 1 W": 3}, "bonds_to_the_slab_Å": {"B–W": "2.15 to 2.78", "H–W": "1.83 to 2.01"}, "to_the_nearest_other_copy_Å": "1.69 to 1.96", "contacts_of_bonding_length_between_copies": {"B–B": 21}, "mean_bader_charge_e": -0.33, "work_function_eV": 5.29, "largest_move_of_a_slab_atom_Å": 0.24, "the_last_copy_is_bonded": "B to 3 W", "the_last_copy's_wavenumbers_cm-1": "315 483 519 656 693 2550", "structure_Å": "B 3.39 5.42 1.65; H 3.74 5.27 2.79; B 0.14 7.96 1.62; H 0.27 7.78 2.79; B 1.77 4.60 1.79; H 1.33 4.90 2.86; B 5.25 9.87 1.73; H 4.73 10.25 2.74; B 5.26 0.17 1.60; H 5.56 -0.05 2.75; B 6.88 4.95 1.68; H 5.76 4.51 2.07; B 7.60 6.28 2.56; H 6.97 6.72 3.47; B -0.12 9.85 1.73; H -0.60 10.12 2.79; B -1.60 6.11 2.59; H -0.93 6.32 3.55; B 10.67 0.18 1.65; H 10.93 -0.10 2.79; B -1.28 4.79 1.57; H -0.30 4.09 1.95; B 1.75 2.65 1.63; H 2.02 2.46 2.79; B 5.33 2.01 1.73; H 4.91 2.37 2.79; B -2.37 7.41 1.68; H -2.33 8.60 2.07; B 8.35 4.65 2.59; H 8.38 3.95 3.55; B 7.19 2.39 1.62; H 7.40 2.33 2.79; B -0.08 1.97 1.79; H -0.51 2.29 2.86; B 5.12 8.03 1.62; H 5.38 7.85 2.78; B 3.43 7.30 1.73; H 2.90 7.67 2.74"}}, {"copies": 22, "per_nm²": 19.3, "each_further_copy_eV": {"rev-vdW-DF2": -0.95, "r²SCAN+rVV10": -0.93, "optB88-vdW": -0.68, "RPBE": -0.5, "range": "0.45 eV, 59% of their mean size (0.27 eV without RPBE)", "signs": "agree"}, "mean_of_all_copies_eV": {"rev-vdW-DF2": -1.75, "r²SCAN+rVV10": -1.83, "optB88-vdW": -1.57, "RPBE": -1.39}, "in_rev-vdW-DF2": {"copies_by_their_bonds": {"B to 3 W": 20, "B to 4 W": 1, "B to 1 W": 1}, "bonds_to_the_slab_Å": {"B–W": "2.20 to 2.71"}, "to_the_nearest_other_copy_Å": "1.69 to 1.96", "contacts_of_bonding_length_between_copies": {"B–B": 25, "B–H": 2}, "mean_bader_charge_e": -0.31, "work_function_eV": 5.0, "largest_move_of_a_slab_atom_Å": 0.49, "the_last_copy_is_bonded": "B to 1 W", "the_last_copy's_wavenumbers_cm-1": "429 604 691 775 835 2674", "structure_Å": "B 1.51 10.59 1.74; H 2.00 10.17 2.75; B 8.07 0.27 1.54; H 8.03 -0.30 2.59; B 2.57 7.76 1.50; H 3.10 8.02 2.55; B -0.25 9.91 1.87; H -0.10 9.85 3.07; B 5.23 2.03 1.88; H 5.55 2.02 3.04; B 8.17 2.03 1.73; H 7.81 2.26 2.85; B 0.88 7.13 1.79; H 1.05 7.13 2.99; B 5.74 7.68 1.66; H 5.35 8.02 2.74; B -0.59 8.14 1.85; H -1.08 7.89 2.92; B 3.72 3.10 1.89; H 3.59 3.14 3.08; B 1.92 0.59 1.85; H 1.78 0.66 3.04; B 7.55 10.19 1.64; H 6.99 10.44 2.67; B 9.94 2.69 1.58; H 10.27 2.31 2.67; B 3.80 5.05 1.64; H 3.38 5.41 2.70; B 7.13 4.80 1.77; H 7.18 4.55 3.07; B 0.75 5.27 1.60; H 1.28 4.94 2.62; B 5.63 5.86 1.78; H 5.53 5.83 3.10; B 1.99 2.43 1.64; H 1.45 2.83 2.63; B 7.48 8.35 1.74; H 7.77 8.10 2.88; B 8.64 5.68 1.82; H 8.64 6.10 2.95; B -0.94 4.58 1.80; H -0.87 4.48 2.99; B 5.88 4.54 2.86; H 5.44 4.01 3.83"}}, {"copies": 23, "per_nm²": 20.2, "each_further_copy_eV": {"rev-vdW-DF2": -0.54, "r²SCAN+rVV10": -0.56, "optB88-vdW": -0.32, "RPBE": -0.14, "range": "0.42 eV, 108% of their mean size (0.24 eV without RPBE)", "signs": "agree"}, "mean_of_all_copies_eV": {"rev-vdW-DF2": -1.69, "r²SCAN+rVV10": -1.78, "optB88-vdW": -1.51, "RPBE": -1.34}, "in_rev-vdW-DF2": {"copies_by_their_bonds": {"B to 3 W": 19, "B to 4 W": 2, "B to 1 W": 2}, "bonds_to_the_slab_Å": {"B–W": "2.17 to 2.81"}, "to_the_nearest_other_copy_Å": "1.68 to 2.00", "contacts_of_bonding_length_between_copies": {"B–B": 27, "B–H": 4}, "mean_bader_charge_e": -0.3, "work_function_eV": 4.77, "largest_move_of_a_slab_atom_Å": 0.47, "the_last_copy_is_bonded": "B to 3 W", "the_last_copy's_wavenumbers_cm-1": "342 407 515 840 887 2547", "structure_Å": "B 0.75 5.25 1.60; H 1.28 4.88 2.61; B 2.68 7.81 1.59; H 3.08 7.67 2.71; B 5.87 4.48 2.82; H 5.47 3.93 3.79; B 0.83 7.09 1.83; H 0.95 6.95 3.01; B 1.93 2.47 1.58; H 1.43 2.82 2.62; B 5.71 7.69 1.65; H 5.33 8.04 2.73; B 7.13 4.81 1.75; H 7.17 4.53 3.05; B 5.15 2.09 1.79; H 5.40 1.80 2.92; B -0.95 4.58 1.80; H -0.88 4.49 3.00; B 1.14 9.53 2.70; H 1.19 8.84 3.67; B 2.57 9.92 1.68; H 2.28 10.27 2.89; B 1.89 0.61 1.84; H 1.80 0.65 3.05; B 7.46 8.36 1.74; H 7.77 8.11 2.87; B 8.63 5.71 1.83; H 8.62 6.11 2.97; B -0.67 8.16 1.87; H -0.99 8.12 3.03; B 9.88 2.69 1.60; H 10.23 2.31 2.68; B 8.08 2.09 1.74; H 7.79 2.34 2.87; B -0.30 10.03 1.78; H 0.22 10.42 2.97; B 7.90 0.26 1.68; H 8.35 -0.04 2.76; B 7.49 10.21 1.61; H 6.99 10.45 2.67; B 5.61 5.86 1.79; H 5.50 5.77 3.09; B 3.68 3.12 1.85; H 3.54 3.16 3.04; B 3.74 5.08 1.61; H 3.37 5.40 2.70"}}, {"copies": 27, "per_nm²": 23.7, "each_further_copy_eV": {"rev-vdW-DF2": -0.22, "r²SCAN+rVV10": -0.17, "optB88-vdW": -0.08, "RPBE": 0.21, "range": "0.43 eV, 253% of their mean size (0.14 eV without RPBE)", "signs": "differ, but only by RPBE's"}, "mean_of_all_copies_eV": {"rev-vdW-DF2": -1.48, "r²SCAN+rVV10": -1.54, "optB88-vdW": -1.3, "RPBE": -1.11}, "in_rev-vdW-DF2": {"copies_by_their_bonds": {"B to 3 W": 12, "B to 1 W": 10, "B to 3 W; H to 1 W": 4, "B to 2 W": 1}, "bonds_to_the_slab_Å": {"B–W": "2.20 to 2.66", "H–W": "1.87 to 2.00"}, "to_the_nearest_other_copy_Å": "1.66 to 1.88", "contacts_of_bonding_length_between_copies": {"B–B": 41, "B–H": 7}, "mean_bader_charge_e": -0.25, "work_function_eV": 4.83, "largest_move_of_a_slab_atom_Å": 0.29, "the_last_copy_is_bonded": "B to 1 W", "the_last_copy's_wavenumbers_cm-1": "502 626 693 855 965 2504", "structure_Å": "B 9.22 0.40 2.63; H 9.38 0.99 3.65; B 5.15 8.14 1.56; H 5.04 6.97 1.92; B 6.25 9.16 2.45; H 6.87 8.75 3.39; B 7.81 0.37 1.61; H 6.73 0.97 1.97; B 4.82 0.34 1.75; H 5.54 0.00 2.85; B 1.41 9.18 2.64; H 0.87 8.97 3.69; B 8.18 2.14 1.84; H 7.73 2.42 2.90; B 1.70 6.48 2.54; H 2.18 6.42 3.63; B -0.31 0.10 1.59; H 0.62 0.47 2.25; B 7.29 6.31 2.42; H 6.56 6.68 3.29; B 3.40 5.26 1.65; H 4.04 5.69 2.56; B -2.61 7.47 1.60; H -2.45 8.46 2.43; B 5.05 2.08 1.72; H 5.19 2.66 2.75; B -1.11 2.92 1.65; H -0.73 2.74 2.77; B 0.25 5.66 1.98; H 0.41 6.66 2.83; B 3.45 1.16 2.50; H 3.54 1.30 3.69; B 6.79 4.94 1.54; H 5.75 4.37 1.94; B -0.61 10.05 1.59; H -1.09 10.44 2.69; B 1.69 4.85 1.83; H 1.63 4.05 2.91; B -2.01 6.22 2.71; H -1.50 6.53 3.74; B -1.16 8.34 1.93; H -0.65 8.20 2.98; B 8.12 4.75 2.61; H 8.02 4.14 3.63; B 2.81 3.72 2.47; H 3.46 3.72 3.48; B 2.44 2.29 1.67; H 1.25 2.05 1.94; B -1.25 4.82 1.86; H -0.36 4.83 2.86; B 2.09 7.99 1.71; H 2.64 8.63 2.71; B 4.52 9.36 2.60; H 3.99 9.09 3.64"}}], "denser_layers": "The search stopped at our limit of 24 copies a nm². The last rows may lie past any real saturation.", "unevenness": "In rev-vdW-DF2 these counts lie above patches of a thinner and a denser layer: 3 (0.21 eV a cell), 12 (0.26 eV a cell). Either the copies gather into islands, or the cell or the search missed a lower arrangement.", "whether_the_methods_agree_on_further_copies": {"margin_eV": 0.05, "on_each_member's_sign": {"agree": 9, "disagree": 1}, "on_each_pair's_order": {"agree": 41, "disagree": 0, "too_close_to_tell": 4}}, "run_times": ["a search for a fragment's layers with the learned potential PET-MAD (118 atoms): 2,878 s on 16 vCPUs (AMD EPYC).", "anneals by molecular dynamics, and relaxations with a learned potential, and not DFT, 10 runs (66 to 118 atoms): 96 to 140 s each on one shared H100.", "relaxations with a learned potential, and not DFT, 10 runs (66 to 118 atoms): 1 to 2 s each on one shared H100.", "rev-vdW-DF2 relaxation of a slab in our DFT code, 40 runs (64 to 118 atoms): 62 to 505 s each on 16 vCPUs (AMD EPYC, Intel Xeon).", "rev-vdW-DF2 single point on a slab in our DFT code, with a search for lower electronic states, 12 runs (64 to 118 atoms): 35 to 783 s each on 16 vCPUs (AMD EPYC, Intel Xeon).", "r²SCAN+rVV10 single point on a slab in our DFT code, with a search for lower electronic states, 11 runs (64 to 118 atoms): 127 to 855 s each on 16 vCPUs (AMD EPYC, Intel Xeon).", "optB88-vdW single point on a slab in our DFT code, with a search for lower electronic states, 11 runs (64 to 118 atoms): 42 to 157 s each on 16 vCPUs (AMD EPYC, Intel Xeon).", "RPBE single point on a slab in our DFT code, with a search for lower electronic states, 11 runs (64 to 118 atoms): 35 to 149 s each on 16 vCPUs (AMD EPYC, Intel Xeon).", "rev-vdW-DF2 force constants of an adsorbate by finite differences in our DFT code, 10 runs (66 to 118 atoms): 261 to 1,388 s each on 16 vCPUs (AMD EPYC, Intel Xeon)."]}